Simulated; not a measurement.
{"material": "amorphous Sn₄₆In₃₂Zn₂₂ oxide", "family": "amorphous oxide semiconductors", "design": {"base": "Sn", "second": "In", "second_percent": 32, "third": "Zn", "third_percent": 22, "fourth": null, "fourth_percent": 0}, "nominal_atomic_percent": {"In": 12.21, "O": 61.83, "Sn": 17.56, "Zn": 8.4}, "method": "One cell of this glass, which learned potentials quenched from the melt and DFT then relaxed. One cell's values scatter about the glass's. Springs kept the hot anions from pairing. So fast a quench leaves more disorder than a real glass has, and the composition may really crystallise or unmix. VASP then calculated the cells in r²SCAN+rVV10 at one k-point, without spin. A cell counts as relaxed if no force is over 0.15 eV/Å. A learned potential proposes how the ions follow a strain or a field, and directions in which it slides are pinned. That can leave one cell's modulus a fifth too high. The moduli are Voigt's averages, an upper bound. Neighbours are counted within 1.32 times the cation's usual distance to its three nearest anions, and their means are over the cations. The mean bond length averages each kind of bond's median. The formation energy is from the elements' crystals and molecules, whose runs had their own cutoff and k-meshes, with no correction. The electrons' responses are plain r²SCAN's. ε∞ is from our DFT code, by perturbation theory on a 3×3×3 mesh, with the cells as VASP had relaxed them. The ions' part of κ is VASP's, with Born charges from a finite field at one k-point. The spectrum is VASP's, of independent electrons on a 3×3×3 mesh, with the empty bands raised by HSE06's shift. Tauc's line is fitted where α is 30,000 to 200,000 per cm, and no gap is given where it ends well below the cells' lowest transitions. The index is at 633 nm, from our DFT code's ε∞, with that spectrum's dispersion.", "check_against_measurements": {"summary": "Against measurements on dense films and bulk glasses of oxides and oxynitrides, this method's mean error, and its root-mean-square error in a change, were: density 1% low and 5% (45 cases); Young's modulus 18% low and 21% (29 cases); index 1% high and 3% (34 cases); dielectric constant κ 3% low and 37% (76 cases); Tauc gap 13% low and 23% (31 cases, and 1 with no value). Over amorphous materials of all sorts, they were 1% high and 2% for 50 bond lengths, and 1% high and 13% for 53 coordination numbers. No formation energy or thermal conductivity was compared. Those cases had ε∞ from VASP's finite field at one k-point, so the index and κ with our DFT code's ε∞ haven't been compared with measurements.", "properties": {"density": {"bar": "met", "least_change_taken_as_resolved": "12%"}, "Young's modulus": {"bar": "missed, with an error in a change of 21% (23% among films), against a bar of 11% and 64% for predicting no change", "least_change_taken_as_resolved": "26%"}, "refractive index": {"bar": "missed, with an error in a change of 4.1% among films, against a bar of 3.5% and 19% for predicting no change", "least_change_taken_as_resolved": "7%"}, "dielectric constant κ": {"bar": "missed, with an error in a change of 37% (45% among films), against a bar of 15% and 90% for predicting no change", "least_change_taken_as_resolved": "57%"}, "mean bond length": {"bar": "missed, with an error in a change of 2.7% among films, against a bar of 2% and 22% for predicting no change", "least_change_taken_as_resolved": "4%"}, "mean coordination number": {"bar": "missed, with an error in a change of 13% (15% among films), against a bar of 10% and 69% for predicting no change", "least_change_taken_as_resolved": "17%"}}}, "atoms_in_the_cell": {"In": 12, "O": 63, "Sn": 18, "Zn": 9}, "density_g_per_cm3": 6.539, "youngs_modulus_gpa": 104.028, "mean_coordination": 5.436, "mean_bond_length_angstrom": 2.082, "formation_energy_ev_per_atom": -1.732, "static_dielectric_constant": 15.694, "refractive_index": 2.159, "bulk_modulus_gpa": 124.02, "shear_modulus_gpa": 38.24, "electronic_dielectric_constant": 4.389, "hse06_gap_between_levels_at_gamma_ev": 2.118, "failures": [], "structure_from_the_learned_potential": {"cubic_cell_side_angstrom": 10.924, "positions_angstrom": {"In": [[2.736, 8.172, 0.895], [0.2, 7.3, 9.058], [10.336, 5.495, 4.896], [3.161, 5.65, 8.881], [4.671, 8.342, 3.503], [5.497, 10.55, 0.621], [8.16, 2.227, 10.549], [7.948, 9.005, 2.638], [8.178, 10.824, 5.448], [6.285, 4.833, 8.7], [5.139, 2.662, 1.742], [0.772, 3.462, 10.217]], "O": [[2.127, 7.088, 10.068], [3.828, 0.315, 5.304], [6.574, 2.712, 9.227], [4.531, 1.413, 0.262], [4.665, 5.054, 7.386], [7.389, 6.776, 1.73], [8.368, 0.421, 7.929], [7.268, 8.906, 4.868], [0.887, 1.271, 9.357], [6.928, 0.222, 10.06], [10.481, 9.44, 8.86], [7.304, 2.314, 1.42], [9.44, 5.141, 2.834], [2.559, 3.375, 9.102], [3.917, 8.199, 5.476], [8.191, 0.085, 3.336], [1.413, 1.596, 3.797], [0.179, 5.19, 9.139], [7.792, 8.399, 8.915], [2.157, 2.617, 6.377], [8.107, 5.321, 9.741], [7.534, 3.506, 3.96], [6.507, 7.156, 7.188], [4.532, 9.171, 10.316], [4.05, 6.814, 1.979], [3.201, 3.66, 2.305], [10.2, 3.912, 6.388], [4.651, 4.676, 10.191], [1.575, 2.016, 0.757], [0.717, 4.642, 1.082], [2.837, 9.302, 2.843], [3.89, 7.752, 8.083], [3.05, 5.747, 4.782], [4.611, 3.658, 4.85], [1.237, 7.301, 2.085], [8.35, 6.172, 4.979], [1.164, 9.795, 4.995], [9.735, 7.937, 2.862], [4.408, 1.651, 8.099], [1.998, 5.583, 7.132], [5.682, 6.327, 4.129], [10.16, 2.404, 1.913], [9.661, 3.022, 9.328], [1.879, 9.767, 10.728], [9.624, 0.579, 10.66], [5.344, 1.173, 3.093], [8.089, 9.078, 0.47], [0.233, 10.373, 2.139], [5.765, 4.628, 2.111], [9.633, 6.691, 7.387], [5.694, 10.035, 7.604], [9.491, 9.336, 6.17], [6.675, 1.433, 6.098], [7.707, 4.302, 7.241], [1.297, 8.159, 7.433], [9.958, 7.109, 10.867], [2.391, 10.467, 7.662], [0.703, 4.027, 4.159], [6.017, 6.865, 10.103], [0.16, 0.929, 6.808], [0.591, 7.2, 4.798], [5.898, 9.331, 2.225], [9.344, 1.801, 4.938]], "Sn": [[4.127, 5.114, 3.306], [8.585, 2.004, 2.96], [9.417, 4.779, 8.171], [5.683, 8.338, 8.737], [8.673, 10.031, 9.659], [6.328, 0.965, 8.17], [5.057, 1.763, 4.903], [7.94, 7.137, 10.7], [0.398, 9.85, 6.908], [8.213, 7.71, 6.29], [7.425, 5.445, 3.263], [0.397, 2.395, 5.383], [0.647, 0.278, 0.388], [10.547, 6.27, 1.637], [0.596, 8.794, 3.324], [2.218, 7.155, 5.962], [2.388, 1.548, 8.027], [1.151, 3.088, 2.406]], "Zn": [[4.014, 9.839, 6.592], [10.063, 1.382, 8.386], [2.473, 0.017, 3.928], [4.353, 2.766, 9.826], [5.175, 6.402, 6.043], [8.116, 3.196, 5.798], [2.752, 9.065, 9.108], [3.194, 4.241, 6.216], [5.219, 5.945, 0.673]]}}, "structure_relaxed_by_dft": {"cubic_cell_side_angstrom": 10.908, "positions_angstrom": {"In": [[2.742, 8.171, 0.892], [0.209, 7.293, 9.049], [10.317, 5.489, 4.897], [3.146, 5.632, 8.869], [4.667, 8.327, 3.505], [5.493, 10.54, 0.631], [8.155, 2.251, 10.541], [7.937, 8.994, 2.637], [8.174, 10.81, 5.456], [6.28, 4.837, 8.683], [5.124, 2.667, 1.723], [0.778, 3.454, 10.204]], "O": [[2.134, 7.081, 10.056], [3.834, 0.305, 5.287], [6.567, 2.714, 9.211], [4.508, 1.405, 0.254], [4.65, 5.034, 7.369], [7.382, 6.777, 1.735], [8.349, 0.414, 7.895], [7.238, 8.9, 4.891], [0.886, 1.275, 9.338], [6.911, 0.217, 10.038], [10.464, 9.43, 8.849], [7.284, 2.304, 1.42], [9.412, 5.123, 2.816], [2.558, 3.375, 9.079], [3.913, 8.173, 5.467], [8.186, 0.08, 3.338], [1.393, 1.584, 3.786], [0.195, 5.188, 9.14], [7.786, 8.392, 8.897], [2.161, 2.6, 6.352], [8.109, 5.305, 9.748], [7.519, 3.502, 3.957], [6.504, 7.113, 7.207], [4.531, 9.151, 10.311], [4.039, 6.805, 1.982], [3.194, 3.653, 2.301], [10.201, 3.908, 6.393], [4.644, 4.673, 10.179], [1.582, 2.003, 0.76], [0.72, 4.634, 1.085], [2.841, 9.295, 2.836], [3.891, 7.728, 8.063], [3.007, 5.723, 4.756], [4.605, 3.649, 4.825], [1.24, 7.293, 2.079], [8.336, 6.175, 4.972], [1.16, 9.784, 4.988], [9.718, 7.927, 2.867], [4.402, 1.641, 8.08], [1.978, 5.567, 7.125], [5.673, 6.319, 4.135], [10.143, 2.4, 1.894], [9.649, 3.02, 9.308], [1.871, 9.753, 10.705], [9.605, 0.588, 10.64], [5.333, 1.166, 3.065], [8.079, 9.068, 0.471], [0.21, 10.334, 2.115], [5.764, 4.625, 2.107], [9.621, 6.682, 7.385], [5.688, 10.018, 7.594], [9.487, 9.312, 6.155], [6.665, 1.442, 6.083], [7.7, 4.307, 7.236], [1.301, 8.145, 7.425], [9.951, 7.11, 10.854], [2.389, 10.452, 7.645], [0.689, 4.021, 4.146], [6.016, 6.85, 10.086], [0.155, 0.926, 6.79], [0.584, 7.195, 4.79], [5.893, 9.322, 2.234], [9.326, 1.802, 4.937]], "Sn": [[4.121, 5.108, 3.303], [8.573, 2.002, 2.958], [9.417, 4.772, 8.162], [5.674, 8.327, 8.73], [8.659, 10.022, 9.647], [6.318, 0.967, 8.157], [5.055, 1.756, 4.881], [7.933, 7.127, 10.689], [0.401, 9.836, 6.9], [8.194, 7.7, 6.301], [7.409, 5.443, 3.265], [0.392, 2.394, 5.374], [0.639, 0.276, 0.378], [10.534, 6.258, 1.639], [0.598, 8.781, 3.318], [2.21, 7.133, 5.951], [2.387, 1.546, 8.013], [1.155, 3.083, 2.4]], "Zn": [[4.011, 9.813, 6.58], [10.039, 1.384, 8.359], [2.476, 0.02, 3.914], [4.356, 2.765, 9.803], [5.16, 6.402, 6.046], [8.077, 3.182, 5.803], [2.745, 9.045, 9.085], [3.188, 4.227, 6.2], [5.205, 5.944, 0.673]]}}, "run_times": ["r²SCAN response to a field in our DFT code, 4 runs (97 to 102 atoms): 30 to 32 s each on one H100."]}